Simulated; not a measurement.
{"formula": "Sr2La2O5", "space_group": "Cmce", "property": "relaxed structure and formation energy", "method": {"name": "r²SCAN", "program": "dft", "known_error": "On oxides and halides in our tests, it missed measured formation enthalpies by 0.07 eV per atom and volumes by 1% on average. Its competing phases and elements may have used any of our builds. Put on one zero, their energies agreed within 0.13 meV per atom in nine of ten, but about one magnetic run in fifty ended in another state."}, "notes": ["A learned potential took the relaxation's first steps, and DFT finished it. No distortion of lower symmetry was looked for, except any that an order of spins or orbitals brings, so the crystal may be unstable against one.", "The hull is built from a list of measured and predicted phases of these elements, in the same method. Most of those were relaxed by a learned potential and then loosely by DFT, which in a few left the potential's cell as it was.", "A label such as O1 counts that element's sites, in the structure's order.", "The formation energy is relative to fcc Sr (ferromagnetic in r²SCAN, unlike the real metal; the moments lower that metal by about 8 meV per Sr atom), double hcp La and O₂ molecules.", "Our list of phases has no other structure of this formula, so none was compared.", "The gap in r²SCAN is typically 20 to 30% too narrow, by our tests."], "structure": {"cell": {"a": 12.277, "b": 6.821, "c": 6.858}, "sites": [["Sr", "8d", 0.2063, 0, 0], ["La", "8f", 0, 0.1673, 0.667], ["O", "4a", 0, 0, 0], ["O", "16g", 0.13, 0.1585, 0.3481]], "relaxed_in": "r²SCAN", "before_relaxation": {"source": "a calculated one from the Alexandria database", "space_group": "Cmce", "cell": {"a": 12.359, "b": 6.859, "c": 6.897}, "sites": [["Sr", "8d", 0.2065, 0, 0], ["La", "8f", 0, 0.1686, 0.6681], ["O", "4a", 0, 0, 0], ["O", "16g", 0.1295, 0.1591, 0.3478]]}}, "values": {"formation_energy_eV_per_atom": -3.308, "energy_above_hull_meV_per_atom": 60, "cohesive_energy_eV_per_atom": 6.16, "band_gap_eV": 3.92, "gap_is_direct": true, "least_direct_gap_eV": 3.92, "density_g_per_cm3": 6.17, "volume_Å3_per_atom": 15.95, "magnetic_order": "none", "dimensions_of_bonding": 3, "is_polar": false, "nearest_neighbours_Å": {"La–O": 2.35, "Sr–O": 2.51}, "neighbours": {"Sr": "7 O at 2.51 to 2.78 Å", "La": "8 O at 2.35 to 2.74 Å and 1 La at 3.23 Å", "O1": "2 Sr at 2.53 Å and 4 La (2 at 2.54 and 2 at 2.55 Å)", "O2": "3 La (1 at 2.35, 1 at 2.71 and 1 at 2.74 Å) and 3 Sr (1 at 2.51, 1 at 2.72 and 1 at 2.78 Å)"}, "shortest_distances_of_other_pairs_Å": {"Sr–Sr": 3.58, "Sr–La": 3.59}, "lowest_mixture_of_other_formulas": [{"formula": "La2O3", "space_group": "P-3m1", "share_of_atoms": 0.556, "formation_energy_eV_per_atom": -3.683, "structure_is_from": "the Materials Project"}, {"formula": "SrO", "space_group": "Fm-3m", "share_of_atoms": 0.444, "formation_energy_eV_per_atom": -2.976, "structure_is_from": "the Materials Project"}], "energy_above_that_mixture_meV_per_atom": 60}, "notes_on_the_results": {"notes": ["Through its 7 O, Sr shares faces with 4 La, edges with 4 Sr and 2 La, and corners with 5 Sr and 6 La. Through its 8 O, La shares faces with 4 Sr and 5 La, edges with 2 Sr, and corners with 6 Sr and 2 La.", "No moments survive from a start with parallel spins.", "The band gap is direct, at the zone-boundary point k = (1, 0, 0). The valence bands are as high at Γ, to within 0.01 eV. Here k is in the reciprocal axes of the conventional cell."]}, "run_times": {"relaxation_and_ground_state": ["The learned potential PET-MAD, first guess at the structure, which DFT may not use (18 atoms): 13 s on 4 vCPUs (AMD EPYC).", "r²SCAN single point, 2 runs (18 atoms): 18 s (36 k-points, spin-polarised) and 33 s (144 k-points) on 4 vCPUs (Intel Xeon).", "r²SCAN relaxation (18 atoms, 36 k-points, 7 steps): 14 s on 4 vCPUs (AMD EPYC 9R45).", "r²SCAN single point with band energies (18 atoms, 36 k-points, bands at 63 k-points): 8 s on 16 vCPUs (AMD EPYC).", "r²SCAN single point with band energies (18 atoms, 36 k-points, bands at 8 k-points): 11 s on 4 vCPUs (AMD EPYC).", "Together these used 8.1 vCPU-minutes."]}}